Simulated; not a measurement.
{"formula": "Ba3ZnRu2O9", "space_group": "P6_3/mmc", "property": "electric field gradients and quadrupole couplings", "method": {"name": "r²SCAN", "program": "dft", "known_error": "In our tests on 74 crystals, none a known magnet or with a U, 83 quadrupole couplings lay typically 10% from the measured ones, but small ones can be far off, and in four salts with nearly degenerate d orbitals Fe's Mössbauer splittings were mostly 1.6 to 3 times too large."}, "notes": ["The gradients are for atoms at rest. Vzz is the tensor's principal value of largest size. A coupling is the size of eQVzz/h, for the isotope's tabulated quadrupole moment Q (Stone, IAEA, INDC(NDS)-0833, 2021). A site's number counts its element's sites in the structure's order.", "The gradients are those of the magnetic state, whose order, uneven filling of the orbitals or slight distortion can give a site a gradient or an asymmetry that the structure's symmetry forbids. Where it makes a site's atoms differ, the largest is given. An NQR line leaves out the hyperfine field of that order, which would split it.", "The remaining notes are on the crystal's structure and ground state.", "r²SCAN can choose the wrong magnetic order, or give one to a crystal that really has none."], "caution": "The crystal's structure or ground state is in some doubt; see the notes after the results.", "values": {"sites": {"Ba1": {"Vzz_1e21_V_per_m2": 1.1, "asymmetry": 0.0, "isotope": "137Ba", "quadrupole_coupling_size_MHz": 6.29, "highest_NQR_line_MHz": 3.15}, "Ba2": {"Vzz_1e21_V_per_m2": 3.3, "asymmetry": 0.0, "isotope": "137Ba", "quadrupole_coupling_size_MHz": 18.8, "highest_NQR_line_MHz": 9.42}, "Zn": {"Vzz_1e21_V_per_m2": 0.61, "asymmetry": 0.0, "Vzz_axis": "along c", "isotope": "67Zn", "quadrupole_coupling_size_MHz": 1.79, "highest_NQR_line_MHz": 0.538}, "Ru": {"Vzz_1e21_V_per_m2": -0.6, "asymmetry": 0.0, "isotope": "101Ru", "quadrupole_coupling_size_MHz": 6.63, "highest_NQR_line_MHz": 1.99}, "O1": {"Vzz_1e21_V_per_m2": -6.54, "asymmetry": 0.13, "isotope": "17O", "quadrupole_coupling_size_MHz": 4.05, "highest_NQR_line_MHz": 1.21}, "O2": {"Vzz_1e21_V_per_m2": 7.93, "asymmetry": 0.06, "isotope": "17O", "quadrupole_coupling_size_MHz": 4.91, "highest_NQR_line_MHz": 1.47}}}, "structure": {"cell": {"a": 5.779, "c": 14.187}, "sites": [["Ba", "2b", 0, 0, 0.25], ["Ba", "4f", "1/3", "2/3", 0.0898], ["Zn", "2a", 0, 0, 0], ["Ru", "4f", "1/3", "2/3", 0.654], ["O", "6h", 0.5164, 0.0328, 0.25], ["O", "12k", 0.1716, 0.3432, 0.5838]], "relaxed_in": "r²SCAN", "starting_structure": "a calculated one from the Materials Project"}, "ground_state": {"method": "r²SCAN", "program": "dft", "energy_above_hull_meV_per_atom": 0, "magnetic_order": "antiferromagnetic"}, "notes_on_the_results": {"notes": ["The remaining notes are on the crystal's structure and ground state.", "Against the structure on which the magnetic orders were first compared, the lowest one's relaxation strains the crystal by up to 1.9% and shifts atoms by up to 0.11 Å.", "Without a U, the gap in r²SCAN of a compound with moments on an open d shell can be several times too narrow.", "The ground state leaves out spin–orbit coupling, which is strong on Ru, and can change or remove the moments, and with them the order and any gap."]}, "run_times": {"this_property": ["r²SCAN single point with electric field gradients (30 atoms, 147 k-points, spin-polarised): 36 s on 16 vCPUs (AMD EPYC)."]}}